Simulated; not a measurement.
{"formula": "OsS2", "space_group": "Pa-3", "property": "the gap, split-off energies, and Rashba and valley splittings of an insulator", "method": {"name": "a study of the band edges with spin–orbit coupling, starting from the crystal as relaxed in r²SCAN", "program": "dft", "settings": {"functional": "r2SCAN"}, "run_in": "r²SCAN with spin–orbit coupling", "as_run": ["The DFT code calculated the crystal again in r²SCAN with spin–orbit coupling, self-consistently and with no atom moved."], "in_general": "The DFT code finds the band edges self-consistently with spin–orbit coupling, on the ground state's structure. A Rashba or other linear coefficient is half the slope at which the spins' branches part, from where time reversal joins them. In r²SCAN, split-off energies lie typically 5% under the measurements in Carrier and Wei (arXiv:cond-mat/0403409). One giant Rashba splitting matches Sakano's photoemission (arXiv:1205.3005). The gaps are too narrow. The DFT code gives the levels and spins. Our own scripts take their differences and slopes, and take the crystal field out of a split-off energy by Hopfield's model."}, "notes": ["The DFT code calculated the crystal again in r²SCAN with spin–orbit coupling, self-consistently and with no atom moved.", "The crystal has an inversion, which with time reversal keeps every level twofold, so no band's spins are split."], "values": {"band_gap_with_spin–orbit_coupling_in_r²SCAN_in_eV": 0.08, "split-off_energy_of_the_valence_edge_in_r²SCAN_in_eV": null, "spin_splitting_at_the_valence_edge_in_r²SCAN_in_meV": 0, "linear_coefficient_of_the_valence_edge's_spin_splitting_in_r²SCAN_in_eV_Å": 0, "share_of_Rashba's_pattern_in_the_valence_edge's_spins_in_r²SCAN_in_%": 0, "share_of_the_valence_edge's_spins_on_one_axis_in_r²SCAN_in_%": null, "overall_share_of_the_valence_edge's_spins_on_one_axis_in_r²SCAN_in_%": null, "split-off_energy_of_the_conduction_edge_in_r²SCAN_in_eV": null, "spin_splitting_at_the_conduction_edge_in_r²SCAN_in_meV": 0, "linear_coefficient_of_the_conduction_edge's_spin_splitting_in_r²SCAN_in_eV_Å": 0, "share_of_Rashba's_pattern_in_the_conduction_edge's_spins_in_r²SCAN_in_%": 0, "share_of_the_conduction_edge's_spins_on_one_axis_in_r²SCAN_in_%": null, "overall_share_of_the_conduction_edge's_spins_on_one_axis_in_r²SCAN_in_%": null, "valley_splitting_of_the_valence_edge_in_r²SCAN_in_meV": 0}, "structure": {"cell": {"a": 5.638}, "sites": [["Os", "4a", 0, 0, 0], ["S", "8c", 0.385, 0.385, 0.385]], "relaxed_in": "r²SCAN", "starting_structure": "a measured one from the Crystallography Open Database"}, "notes_on_the_results": {"notes": ["Band gap with the coupling: 0.08 eV, indirect, from a point near k = (0.45, 0, 0) to Γ, against 0.15 eV without it. Here k is in the reciprocal axes of the conventional cell.", "Without the coupling, neither edge is a threefold level that lies clear of the other bands, so no split-off energy is given."]}, "run_times": {"this_calculation": ["r²SCAN+SOC single point with band energies (12 atoms, 5×5×5 k-mesh, with a search for the band edges over many further k-points): 2.1 min on 16 vCPUs (AMD EPYC)."]}}